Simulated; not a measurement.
{"formula": "PtAu", "space_group": "Cmmm", "property": "plasma frequency and Fermi velocity", "method": {"name": "r²SCAN", "program": "The DFT code and BoltzTraP2 26.3.1", "known_error": "In our tests on 28 metals, its plasma frequencies missed the measured ones by 13% in the median and were mostly too high, most of all in the magnets Fe and FeSn, at 1.7 and 2.6 times the measured."}, "notes": ["BoltzTraP2 interpolated the bands from 903 irreducible k-points. The sums over the Fermi surface are at 300 K, without spin–orbit coupling. The plasma frequency is Drude's, unscreened. All electrons are taken to have one mean free path λ, which isn't calculated. Correlations that make electrons heavier are left out."], "caution": "The crystal's structure or ground state is in some doubt; see the notes after the results.", "structure": {"cell": {"a": 2.787, "b": 4.853, "c": 4.878}, "sites": [["Pt", "2a", 0, 0, 0], ["Au", "2c", 0.5, 0, 0.5]], "relaxed_in": "r²SCAN", "starting_structure": "a calculated one from the Alexandria database"}, "values": {"plasma_frequency_eV": 7.51, "rms_fermi_velocity_1e5_m_per_s": 8.19, "resistivity_times_mean_free_path_1e-16_ohm_m2": 7.65, "lowest_plasma_frequency_eV": 6.94, "highest_plasma_frequency_eV": 8.05, "resistivity_times_mean_free_path_along_best_axis_1e-16_ohm_m2": 6.54, "resistivity_times_mean_free_path_along_worst_axis_1e-16_ohm_m2": 9.08}, "ground_state": {"method": "r²SCAN", "program": "dft", "energy_above_hull_meV_per_atom": 37, "magnetic_order": "none"}, "notes_on_the_results": {"notes": ["The plasma frequency is 8.05 eV along a, 7.48 along b and 6.94 along c, with a root mean square of 7.51. On their own k-mesh, these sums have 0.53 states per eV and atom at the Fermi level.", "The resistivity times λ is 6.54 × 10⁻¹⁶ Ω m² along a, 7.74 along b and 9.08 along c, with a harmonic mean of 7.65.", "The remaining notes are on the crystal's structure and ground state.", "Another structure of this formula, one from the Materials Project in space group R-3m, lies 13 meV per atom below the crystal."]}, "run_times": {"this_property": ["r²SCAN single point with band energies, 3 runs (2 atoms, 1,372 k-points): from 6 s (bands at 372 k-points) to 8 s (bands at 903 k-points) on 4 vCPUs (AMD EPYC), summing to 21 s.", "BoltzTraP2, band interpolation and Boltzmann transport, 2 runs (2 atoms, 4 bands): 9 s (372 irreducible k-points) and 11 s (903 irreducible k-points) on 4 vCPUs (Intel Xeon).", "Together these used 2.7 vCPU-minutes."]}}